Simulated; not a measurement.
{"formula": "MgSe", "space_group": "Pmmn", "property": "relaxed structure and formation energy", "method": {"name": "r²SCAN+rVV10", "program": "dft"}, "notes": ["A learned potential took the relaxation's first steps, and DFT finished it. No distortion of lower symmetry was looked for, except any that an order of spins or orbitals brings, so the crystal may be unstable against one.", "The hull is built from a list of measured and predicted phases of these elements, in the same method. Most of those were relaxed by a learned potential and then loosely by DFT, which in a few left the potential's cell as it was.", "A label such as Mg1 counts that element's sites, in the structure's order.", "The formation energy is relative to hcp Mg and trigonal Se.", "The gap in r²SCAN+rVV10 is typically 20 to 30% too narrow, by our tests."], "structure": {"origin_choice": 2, "cell": {"a": 4.213, "b": 13.023, "c": 6.063}, "sites": [["Mg", "2a", 0.25, 0.25, 0.0686], ["Mg", "4e", 0.25, 0.599, 0.4368], ["Se", "2b", 0.25, 0.75, 0.1693], ["Se", "4e", 0.25, 0.0923, 0.3188]], "relaxed_in": "r²SCAN+rVV10", "before_relaxation": {"source": "a calculated one from the Alexandria database", "space_group": "Pmmn", "origin_choice": 2, "cell": {"a": 4.229, "b": 13.062, "c": 6.311}, "sites": [["Mg", "2a", 0.25, 0.25, 0.0778], ["Mg", "4e", 0.25, 0.6, 0.426], ["Se", "2b", 0.25, 0.75, 0.1585], ["Se", "4e", 0.25, 0.0952, 0.3334]]}}, "values": {"formation_energy_eV_per_atom": -1.373, "energy_above_hull_meV_per_atom": 100, "cohesive_energy_eV_per_atom": 3.63, "band_gap_eV": 3.24, "gap_is_direct": true, "least_direct_gap_eV": 3.24, "density_g_per_cm3": 3.09, "volume_Å3_per_atom": 27.72, "magnetic_order": "none", "dimensions_of_bonding": 3, "is_polar": false, "nearest_neighbours_Å": {"Mg–Se": 2.55}, "neighbours": {"Mg1": "4 Se at 2.55 Å [MgSe₄ tetrahedron]", "Mg2": "4 Se (1 at 2.55, 2 at 2.58 and 1 at 2.59 Å) [MgSe₄ tetrahedron, angles 97 to 124°]", "Se1": "4 Mg at 2.55 Å", "Se2": "4 Mg (1 at 2.55, 2 at 2.58 and 1 at 2.59 Å)"}, "shortest_distances_of_other_pairs_Å": {"Mg–Mg": 3.42}, "lowest_mixture_of_other_formulas": [{"formula": "MgSe2", "space_group": "Pa-3", "share_of_atoms": 0.75, "formation_energy_eV_per_atom": -1.004, "structure_is_from": "the Materials Project"}, {"formula": "Mg", "share_of_atoms": 0.25}], "energy_above_that_mixture_meV_per_atom": -620}, "measured": ["Measured on MgSe (zincblende, F-43m): band gap 4.0 eV.", "Measured on MgSe (zinc blende, F-43m): band gap 4.05 eV (300 K).", "Measured on MgSe (phase not stated): cohesive energy 662 kJ/mol, or 3.43 eV per atom (heats of formation).", "Measured on MgSe (phase not stated): cohesive energy 662 kJ/mol (heats of formation).", "Measured on MgSe (phase not stated): density 4.268 g/cm³.", "Measured on MgSe (cubic): density 4.2 g/cm³.", "Measured on MgSe (NaCl type (B1), Fm-3m): formation enthalpy -272 kJ/mol (298 K).", "Measured on MgSe (Fm-3m): formation enthalpy -293 kJ/mol (powder, tabulated experimental enthalpy).", "Measured on MgSe (phase not stated): formation enthalpy -65.2 kcal/mol (298 K)."], "notes_on_the_results": {"notes": ["Through its 4 Se, Mg1 shares corners with 12 Mg (Mg–Se–Mg 108 to 160°). Through its 4 Se, Mg2 shares edges with 2 Mg, and corners with 8 Mg (Mg–Se–Mg 101 to 160°).", "The crystal lies 100 meV per atom above another structure of this formula, a measured one (COD 9008673) in space group Fm-3m. That structure has a formation energy of −1.473 eV per atom and 20.2 Å³ per atom, and is listed with 2 atoms in its primitive cell. On its own mesh of k-points, that structure's gap is 2.5 eV in r²SCAN+rVV10.", "No moments survive from a start with parallel spins.", "The band gap is direct, at Γ."], "on_the_method": {"known_error": "On compounds with a large volume per atom in our tests, it missed measured formation enthalpies by 0.06 eV per atom and volumes by 1.7% on average. Its competing phases and elements may have used any of our builds. Put on one zero, their energies agreed within 0.13 meV per atom in nine of ten, but about one magnetic run in fifty ended in another state."}}, "run_times": {"relaxation_and_ground_state": ["The learned potential PET-MAD, first guess at the structure, which DFT may not use (12 atoms): 14 s on 4 vCPUs (AMD EPYC).", "r²SCAN+rVV10 single point, 2 runs (12 atoms): 16 s (30 k-points, spin-polarised) and 16 s (120 k-points) on 4 vCPUs (AMD EPYC).", "r²SCAN+rVV10 relaxation (12 atoms, 30 k-points, 6 steps): 17 s on 4 vCPUs (AMD EPYC).", "r²SCAN+rVV10 single point with band energies (12 atoms, 30 k-points, bands at 72 k-points): 9 s on 16 vCPUs (AMD EPYC).", "r²SCAN+rVV10 single point with band energies (12 atoms, 30 k-points, bands at 4 k-points): 10 s on 4 vCPUs (AMD EPYC).", "Together these used 7.3 vCPU-minutes."]}}